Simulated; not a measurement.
{"formula": "Ba2PuTcO6", "space_group": "Fm-3m", "property": "Bader charges", "method": {"name": "r²SCAN+U (U = 1 eV on Pu), with Bader's analysis of the density", "program": "our DFT code", "known_error": "In our tests on over 100 crystals, our DFT code's and VASP's mean charges of an element differed by 0.01 e in the median, and by about 0.3 e at most, in perchlorates, where our DFT code's match a calculation with all the electrons."}, "notes": ["A Bader charge is not an oxidation state: in a salt it's usually smaller, and in an alloy it also counts how the atoms share the space.", "Our own script averages the atoms' charges, and gives any maximum of the density on a bond between two like atoms of a non-metal or metalloid to those atoms.", "The values leave out spin–orbit coupling.", "The remaining notes are on the crystal's structure and ground state.", "r²SCAN+U can choose the wrong magnetic order, or give one to a crystal that really has none."], "caution": "The crystal's structure or ground state is in some doubt; see the notes after the results.", "structure": {"cell": {"a": 8.445}, "sites": [["Ba", "8c", 0.25, 0.25, 0.25], ["Pu", "4a", 0, 0, 0], ["Tc", "4b", 0.5, 0.5, 0.5], ["O", "24e", 0.2614, 0, 0]], "relaxed_in": "r²SCAN+U (U = 1 eV on Pu)", "starting_structure": "a calculated one from the Alexandria database"}, "values": {"mean_charges_e": {"Ba": 1.58, "Pu": 2.37, "Tc": 2.11, "O": -1.28}, "mean_basin_volumes_Å3": {"Ba": 22.8, "Pu": 15.2, "Tc": 10.4, "O": 13.2}}, "ground_state": {"method": "r²SCAN+U", "program": "our DFT code", "energy_above_hull_meV_per_atom": 5, "magnetic_order": "antiferromagnetic"}, "notes_on_the_results": {"notes": ["The remaining notes are on the crystal's structure and ground state.", "The ground state's moments on plutonium are the spins alone, without the orbital moments that spin–orbit coupling brings. The real moments on plutonium, and their order, may be quite different, or they may vanish.", "An order of the f orbitals strains the crystal by up to 0.4% and shifts atoms by up to 0.02 Å, which is averaged out in the structure that is given.", "The crystal has moments on Tc, which has no U, and in our tests on such compounds the gap in r²SCAN+U was typically a third of HSE06's."]}, "run_times": {"this_property": ["Our DFT code, r²SCAN+U single point with Bader charges (20 atoms, 140 k-points, spin-polarised): 42 s on 16 vCPUs (AMD EPYC)."]}}